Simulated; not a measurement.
{"reaction": "Sb(NHtBu)3 → Sb(NHtBu)2 + NHtBu", "what": "Loss of NHtBu from tris(tert-butylamido)antimony as a radical, in the gas", "ligands": {"NHtBu": "tert-butylamido"}, "about": "Each species is calculated as one uncharged molecule in vacuum, in its lowest form found, whatever its form in a real solid, liquid or vapour. Molecules are chosen to fill series, and some have never been made.", "series": ["Loss of NHtBu from M(NHtBu)3 as a radical, in the gas", "Loss of X from SbX3 as a radical, in the gas", "Loss of NHtBu from Sb(NHtBu)Z2 as a radical, in the gas"], "method": {"program": "The DFT code, in Gaussian basis sets, with all electrons and scalar relativity (X2C).", "structures": "Shapes, conformers and spins were searched with the learned potential OrbMol-v2. The lowest few of each spin were then relaxed in PBE0-D3(BJ), which also gave the harmonic vibrations. That used x2c-TZVPPall on C and H, and the energies' basis on other atoms.", "energies": "Single points on those structures, each with a search for lower electronic states, in x2c-TZVPPall (quadruple zeta from K on) with added diffuse functions, and with no counterpoise correction. Open shells are unrestricted, and so is a singlet where that lowers it. Each species has the spin that is lowest in ωB97M-V, which is the main method. ωB97M(2) is a double hybrid.", "CCSD(T)": "On restricted Hartree–Fock orbitals, in x2c-TZVPPall, plus MP2's change on going to x2c-QZVPPall with added diffuse functions. Hf to Hg instead have cc-pwCVTZ-PP and cc-pwCVQZ-PP, with core potentials. The valence is correlated, with any shells just under it, and the rest is frozen. It isn't extrapolated to a complete basis.", "thermal_terms": "An ideal gas at 1 bar, of rigid rotors with PBE0-D3(BJ)'s unscaled harmonic vibrations. The entropy of modes under about 100 cm⁻¹ is damped by Grimme's formula. Only one conformer counts, so entropies and free energies of floppy molecules are rough. All the methods share these terms, and the spin–orbit shift.", "charges_and_bond_orders": "Intrinsic charges and spin populations come from the DFT code's own form of intrinsic atomic orbitals, and bond orders are Wiberg–Mayer indices in similar orbitals.", "spin_orbit_coupling": "Its shift is that of self-consistent two-component PBE0, in a triple-zeta basis with spin–orbit core potentials on heavy atoms. A light degenerate radical has its first-order lowering instead, and a free F, Cl or Br atom has its hydride's shift plus that lowering (an atom's from the DFT code's built-in PBE atom)."}, "check_against_measurements": "This reaction counts as unchecked, as the check had too few cases like it. On 36 measured main-group bond enthalpies (nearly all to H, halogens or alkyls, and none of them to Ga or In), ωB97M-V is off by a mean of 10 kJ/mol (3.1%), and passes the marks that were set beforehand.", "check_of_the_search": "Of 139 random reactions that were searched again, with 2.5 times the effort and other random starts, 0 of 263 species and 2 of 32 saddles came out over 4 kJ/mol lower. The largest fall in a barrier was 41 kJ/mol (13%). The reaction enthalpies moved by a mean of 0.1 kJ/mol (0.04%). That leaves out 1 whose repeat hadn't ended.", "products_less_reactants": {"enthalpy_at_298_K_kJ_per_mol": {"ωB97M-V": 259.0, "PBE0-D3(BJ)": 246.1, "r²SCAN-D4": 233.8, "ωB97M(2)": 266.3, "CCSD(T)": 261.2}, "agreement": "The 5 values agree on its sign. They span 33 kJ/mol, or 13% of ωB97M-V's.", "its_parts_kJ_per_mol": {"ωB97M-V electronic energy": 270.2, "spin–orbit shift": -1.0, "PBE0-D3(BJ) zero-point energy": -11.0, "heating to 298 K": 0.8}, "PBE0-D3(BJ)_entropy_at_298_K_J_per_mol_K": 206, "ωB97M-V_Gibbs_energy_at_1_bar_kJ_per_mol": {"298 K": 198, "500 K": 154, "700 K": 110}, "D3(BJ)_dispersion's_part_of_PBE0's_value_kJ_per_mol": 22.5}, "the_broken_bond_in_PBE0-D3(BJ)": {"ligand": "NHtBu", "distances_Å": {"Sb–N": 2.051}, "bond_order": 0.82, "relaxed_force_constant_N_per_m": 233, "ligand's_intrinsic_charge_e": -0.37, "ligand's_Bader_charge_e": -0.54, "electronic_energy_to_part_the_unrelaxed_fragments_kJ_per_mol": 272, "their_relaxation_afterwards_kJ_per_mol": {"the rest": -12, "the ligand": -4}}, "ceilings_on_the_rate": {"method": "A rough ceiling, as no path was searched: the equilibrium constant, times the rate at which the two products would rejoin if every collision of hard spheres 5 Å across did so, and at most kT/h. A barrier to rejoining, a change of spin or the need to line up makes the real rate lower, perhaps by powers of ten. It's the forward rate alone, in the high-pressure limit, so a small molecule at a reactor's pressure can be far slower, and a surface far faster. The rates aren't checked against measurements, and an error of 10 kJ/mol changes one 8-fold at 300 °C. The methods share their entropies, whose error can be tenfold too, and isn't in the spread.", "200 °C": {"log10_of_the_rate_per_s": {"ωB97M-V": -7.9, "PBE0-D3(BJ)": -6.5, "r²SCAN-D4": -5.1, "ωB97M(2)": -8.7, "CCSD(T)": -8.1}, "spread_across_methods_in_powers_of_ten": 3.6, "in_ωB97M-V": {"set_by": "the products' parting", "ΔH_kJ_per_mol": 257, "log10_of_the_prefactor_of_exp(−ΔH/RT)_per_s": 20.5}}, "300 °C": {"log10_of_the_rate_per_s": {"ωB97M-V": -2.9, "PBE0-D3(BJ)": -1.7, "r²SCAN-D4": -0.6, "ωB97M(2)": -3.5, "CCSD(T)": -3.1}, "spread_across_methods_in_powers_of_ten": 3.0, "in_ωB97M-V": {"set_by": "the products' parting", "ΔH_kJ_per_mol": 256, "log10_of_the_prefactor_of_exp(−ΔH/RT)_per_s": 20.5}}, "400 °C": {"log10_of_the_rate_per_s": {"ωB97M-V": 0.7, "PBE0-D3(BJ)": 1.7, "r²SCAN-D4": 2.6, "ωB97M(2)": 0.1, "CCSD(T)": 0.5}, "spread_across_methods_in_powers_of_ten": 2.5, "in_ωB97M-V": {"set_by": "the products' parting", "ΔH_kJ_per_mol": 255, "log10_of_the_prefactor_of_exp(−ΔH/RT)_per_s": 20.5}}}, "species": [{"species": "Sb(NHtBu)3", "name": "tris(tert-butylamido)antimony", "formula": "C12H30N3Sb", "spin": "singlet", "starts_relaxed": {"by the learned potential": 48, "by DFT, until clearly higher": 2}, "in_PBE0-D3(BJ)": {"bonds_to_the_centre": [{"ligand": "NHtBu", "count": 1, "distances_Å": {"Sb–N": 2.01}, "bond_order": 0.87, "relaxed_force_constant_N_per_m": 270, "ligand's_intrinsic_charge_e": -0.36}, {"ligand": "NHtBu", "count": 1, "distances_Å": {"Sb–N": 2.051}, "bond_order": 0.82, "relaxed_force_constant_N_per_m": 233, "ligand's_intrinsic_charge_e": -0.37}, {"ligand": "NHtBu", "count": 1, "distances_Å": {"Sb–N": 2.036}, "bond_order": 0.83, "relaxed_force_constant_N_per_m": 240, "ligand's_intrinsic_charge_e": -0.37}], "angles_degrees": {"N–Sb–N": [89, 94, 98]}, "centre's_charge_e": {"intrinsic": 1.1, "Bader": 1.61}, "dipole_moment_D": 1.16, "highest_filled_level_eV": -6.1, "orbital_gap_eV": 5.81, "zero_point_energy_kJ_per_mol": 1085.5, "entropy_at_298_K_J_per_mol_K": 649, "strongest_harmonic_infrared_bands_[cm⁻¹,km/mol]": [[1248, 222], [1257, 135], [3033, 127], [3115, 237], [3132, 138]], "atoms_Å": "Sb 0.000 0.000 0.000; C 2.478 -0.811 -2.041; C 2.276 -1.882 -0.978; C 3.375 -1.762 0.079; C 2.345 -3.261 -1.631; N 0.951 -1.727 -0.392; H 3.433 -0.955 -2.550; H 2.492 0.189 -1.597; H 1.681 -0.849 -2.786; H 3.330 -0.783 0.561; H 3.246 -2.527 0.849; H 4.367 -1.893 -0.361; H 2.167 -4.043 -0.889; H 1.582 -3.351 -2.406; H 3.326 -3.437 -2.078; H 0.757 -2.397 0.342; C -3.310 -2.289 1.737; C -2.686 -1.331 0.726; C -2.629 -2.003 -0.639; C -3.538 -0.062 0.640; N -1.320 -1.049 1.168; H -2.723 -3.206 1.799; H -4.335 -2.545 1.457; H -3.337 -1.834 2.731; H -2.215 -1.330 -1.397; H -1.998 -2.892 -0.604; H -3.629 -2.290 -0.968; H -4.562 -0.285 0.330; H -3.580 0.437 1.612; H -3.112 0.639 -0.083; H -1.336 -0.616 2.085; C 2.195 2.032 3.206; C 1.003 1.878 2.266; C -0.293 1.947 3.078; C 1.021 3.008 1.245; N 1.152 0.606 1.566; H 2.147 2.977 3.751; H 2.212 1.222 3.941; H 3.128 1.999 2.641; H -1.164 1.864 2.423; H -0.375 2.889 3.627; H -0.334 1.131 3.804; H 0.169 2.943 0.562; H 1.936 2.970 0.652; H 0.968 3.978 1.744; H 1.332 -0.156 2.210"}}, {"species": "Sb(NHtBu)2", "name": "bis(tert-butylamido)antimony", "formula": "C8H20N2Sb", "spin": "doublet", "⟨S²⟩_in_ωB97M-V": 0.755, "starts_relaxed": {"by the learned potential": 32, "by DFT, until clearly higher": 2}, "in_PBE0-D3(BJ)": {"bonds_to_the_centre": [{"ligand": "NHtBu", "count": 1, "distances_Å": {"Sb–N": 2.018}, "bond_order": 1.02, "relaxed_force_constant_N_per_m": 276, "ligand's_intrinsic_charge_e": -0.29}, {"ligand": "NHtBu", "count": 1, "distances_Å": {"Sb–N": 2.043}, "bond_order": 0.9, "relaxed_force_constant_N_per_m": 237, "ligand's_intrinsic_charge_e": -0.34}], "angles_degrees": {"N–Sb–N": [91]}, "centre's_charge_e": {"intrinsic": 0.63, "Bader": 1.0}, "centre's_intrinsic_spin_population": 0.81, "dipole_moment_D": 0.89, "highest_filled_level_eV": -4.73, "orbital_gap_eV": 2.78, "zero_point_energy_kJ_per_mol": 722.6, "entropy_at_298_K_J_per_mol_K": 523, "strongest_harmonic_infrared_bands_[cm⁻¹,km/mol]": [[1241, 127], [1262, 92], [3034, 64], [3117, 152], [3134, 104]], "atoms_Å": "Sb 0.000 0.000 0.000; C -3.280 2.835 -0.500; C -1.910 2.473 0.065; C -0.942 3.639 -0.152; C -2.033 2.184 1.555; N -1.443 1.272 -0.609; H -3.214 3.026 -1.574; H -3.984 2.016 -0.343; H -3.674 3.735 -0.023; H -1.296 4.548 0.341; H -0.831 3.851 -1.218; H 0.044 3.390 0.247; H -2.419 3.056 2.085; H -2.709 1.344 1.728; H -1.060 1.941 1.991; H -1.460 1.336 -1.619; C 2.887 -0.312 -2.061; C 1.543 0.057 -2.690; C 1.470 -0.515 -4.102; C 1.407 1.571 -2.748; N 0.408 -0.497 -1.939; H 3.724 0.081 -2.644; H 2.996 -1.398 -2.000; H 2.958 0.095 -1.049; H 2.279 -0.126 -4.723; H 1.558 -1.605 -4.083; H 0.517 -0.259 -4.567; H 0.469 1.855 -3.228; H 2.232 2.007 -3.315; H 1.422 2.006 -1.746; H 0.389 -1.504 -2.045"}}, {"species": "NHtBu", "name": "tert-butylaminyl radical", "formula": "C4H10N", "smiles": "CC(C)(C)[NH]", "spin": "doublet", "⟨S²⟩_in_ωB97M-V": 0.754}], "run_times": ["search over shapes, conformers and spins, with the learned potential OrbMol-v2, 3 runs (15 to 46 atoms): 44 to 698 s each on 4 vCPUs (AMD EPYC).", "PBE0-D3(BJ) relaxations and vibrations, in the DFT code, 2 runs (31 to 46 atoms): 568 to 763 s each on 16 vCPUs (AMD EPYC).", "single points in four functionals, with PBE0's charges and bond orders, in the DFT code, 2 runs (31 to 46 atoms): 165 to 402 s each on 16 vCPUs (AMD EPYC).", "PBE0-D3(BJ) relaxations and vibrations, in the DFT code (15 atoms): 48 s on 4 vCPUs (AMD EPYC).", "single points in four functionals, with PBE0's charges and bond orders, in the DFT code (15 atoms): 65 s on 4 vCPUs (AMD EPYC).", "PBE0 single points without and with spin–orbit coupling, in the DFT code (46 atoms): 46 s on 16 vCPUs (AMD EPYC).", "CCSD(T) in a triple-zeta basis, and MP2 in a quadruple-zeta one, in the DFT code, 2 runs (31 to 46 atoms): 147 to 216 s each on one H200.", "PBE0 single points without and with spin–orbit coupling, in the DFT code (31 atoms): 224 s on 8 vCPUs (AMD EPYC).", "PBE0 single points without and with spin–orbit coupling, in the DFT code (15 atoms): 109 s on 4 vCPUs (AMD EPYC).", "CCSD(T) in a triple-zeta basis, and MP2 in a quadruple-zeta one, in the DFT code (15 atoms): 133 s on 16 vCPUs (AMD EPYC).", "PBE0-D3(BJ) single points of the two unrelaxed fragments, in the DFT code (31 atoms): 13 s on 16 vCPUs (AMD EPYC)."]}